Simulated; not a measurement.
{"material": "amorphous Si₀.₉Hf₀.₁O₁.₂₂N₀.₅₂ on GaN", "family": "amorphous insulators on GaN and silicon carbide", "design": {"channel": "GaN", "host": "Si", "guest": "Hf", "share": 0.1, "nitrogen": 0.3}, "what": "one periodic stack of amorphous Si₀.₉Hf₀.₁O₁.₂₂N₀.₅₂ and GaN(0001), with two interfaces", "formula": "Ga120Hf5H18N146O62Si41", "method": "Quenched from the melt with the learned potential PET-MAD, and partly relaxed in r²SCAN with the channel's inner planes held. The barriers use this stack's line-up, HSE06 edges for the channel, and dielectric-dependent PBE0 edges for the vibrating glass. The channel is two mirrored halves, whose backs are capped with hydrogen and face each other across a gap.", "check_against_measurements": {"summary": "Barriers for holes were compared with 18 photoemission values from three groups, mostly of simple oxides on GaN. A change of insulator within one group's values was 0.63 eV off, against 1.03 eV for predicting no change, but among the metal oxides alone it was hardly better than predicting no change. Barriers for electrons failed the same check (1.6 eV off, no better than no change), and oxynitrides, the interface's own dipole and the other properties are unchecked.", "properties": {"barrier for holes": {"bar": "missed, with an error in a change of 0.63 eV, where 0.5 was allowed and predicting no change gives 1.03", "least_change_taken_as_resolved": "0.65 eV"}}, "failed": {"barrier for electrons": "an error in a change of 1.63 eV, against a bar of 0.50 and 1.60 for predicting no change"}}, "known_limit": "Against 12 measured cases on GaN and SiC, ten of this method's conduction edges were within about 0.8 eV, as often high as low. MgO's was about 3 eV too low, and that of an oxide of Al and Ti 1.5 eV too high. So a change in the barrier for electrons between insulators was no better than predicting none.", "caveats": ["By our own rule, a cell is partly crystallised if its cations' strongest Bragg peak is over half a perfect crystal's. Glassy ones have 0.15 to 0.4 of it, and some lie between.", "The hybrid's gaps of these glasses can miss those of real films by about 2 eV either way. Silica's is 9.9 eV against a measured 8.9 (Afanas'ev and Stesmans, 2000), and MgO's barriers on GaN are 2.3 eV for holes and 0.1 for electrons, against a measured 1.2 and 2.8 (Supardan and colleagues, 2019)."], "against_photoemission": "This very pair wasn't compared. In the check's SiO₂ on GaN, the barrier for holes is within 0.1 eV of the median of 2 series of measurements (whose values span 1.2 eV). Nitrogen moves the valence edge, and this design may miss by another amount.", "quench_ps": 13.8, "partly_crystallised": false, "strongest_bragg_peak_of_the_cations": 0.236, "barriers_ev": {"electrons": 3.218, "holes": 0.241}, "r2scan_gap_at_one_k_point_ev": 1.003, "largest_force_left_ev_angstrom": 0.211, "structure_from_learned_potential": {"lattice_angstrom": [[9.567, 5.524, 0.0], [-9.567, 5.524, 0.0], [0.0, 0.0, 46.904]], "sites_fractional": [["Ga", 0.9903, 0.4784, 0.5995], ["Ga", 0.1654, 0.8376, 0.5978], ["Ga", 0.9956, 0.0048, 0.5984], ["Ga", 0.1685, 0.3327, 0.5939], ["Ga", 0.3339, 0.6631, 0.5996], ["Ga", 0.3367, 0.1728, 0.5976], ["Ga", 0.5031, 0.5046, 0.5961], ["Ga", 0.6682, 0.849, 0.5971], ["Ga", 0.4997, 0.0006, 0.5997], ["Ga", 0.6692, 0.3442, 0.5973], ["Ga", 0.8396, 0.6722, 0.599], ["Ga", 0.8384, 0.1784, 0.599], ["N", 0.1607, 0.6605, 0.5885], ["N", 0.3359, 0.0037, 0.584], ["N", 0.1679, 0.1645, 0.5844], ["N", 0.3372, 0.5015, 0.5831], ["N", 0.4933, 0.8326, 0.5849], ["N", 0.5029, 0.3393, 0.5836], ["N", 0.6705, 0.6753, 0.5869], ["N", 0.8354, 0.0107, 0.5826], ["N", 0.6648, 0.1711, 0.5863], ["N", 0.8382, 0.5048, 0.5846], ["N", 0.999, 0.8386, 0.5847], ["N", 0.0063, 0.3325, 0.581], ["Ga", 0.1657, 0.6652, 0.5442], ["Ga", 0.3343, 0.0006, 0.5429], ["Ga", 0.1664, 0.1652, 0.5425], ["Ga", 0.3338, 0.5006, 0.5419], ["Ga", 0.4986, 0.8334, 0.5431], ["Ga", 0.5002, 0.3334, 0.5421], ["Ga", 0.6679, 0.6685, 0.5433], ["Ga", 0.8344, 0.0023, 0.5422], ["Ga", 0.6663, 0.1663, 0.5436], ["Ga", 0.8346, 0.5008, 0.5428], ["Ga", 1.0, 0.8345, 0.543], ["Ga", 0.9999, 0.3329, 0.5411], ["N", 0.0, 0.5, 0.5292], ["N", 0.1667, 0.8333, 0.5292], ["N", 0.0, 0.0, 0.5292], ["N", 0.1667, 0.3333, 0.5292], ["N", 0.3333, 0.6667, 0.5292], ["N", 0.3333, 0.1667, 0.5292], ["N", 0.5, 0.5, 0.5292], ["N", 0.6667, 0.8333, 0.5292], ["N", 0.5, 0.0, 0.5292], ["N", 0.6667, 0.3333, 0.5292], ["N", 0.8333, 0.6667, 0.5292], ["N", 0.8333, 0.1667, 0.5292], ["Ga", 0.0, 0.5, 0.4874], ["Ga", 0.1667, 0.8333, 0.4874], ["Ga", 0.0, 0.0, 0.4874], ["Ga", 0.1667, 0.3333, 0.4874], ["Ga", 0.3333, 0.6667, 0.4874], ["Ga", 0.3333, 0.1667, 0.4874], ["Ga", 0.5, 0.5, 0.4874], ["Ga", 0.6667, 0.8333, 0.4874], ["Ga", 0.5, 0.0, 0.4874], ["Ga", 0.6667, 0.3333, 0.4874], ["Ga", 0.8333, 0.6667, 0.4874], ["Ga", 0.8333, 0.1667, 0.4874], ["N", 0.1667, 0.6667, 0.4738], ["N", 0.3333, 1.0, 0.4738], ["N", 0.1667, 0.1667, 0.4738], ["N", 0.3333, 0.5, 0.4738], ["N", 0.5, 0.8333, 0.4738], ["N", 0.5, 0.3333, 0.4738], ["N", 0.6667, 0.6667, 0.4738], ["N", 0.8333, 1.0, 0.4738], ["N", 0.6667, 0.1667, 0.4738], ["N", 0.8333, 0.5, 0.4738], ["N", 0.0, 0.8333, 0.4738], ["N", 1.0, 0.3333, 0.4738], ["Ga", 0.1667, 0.6667, 0.4321], ["Ga", 0.3333, 1.0, 0.4321], ["Ga", 0.1667, 0.1667, 0.4321], ["Ga", 0.3333, 0.5, 0.4321], ["Ga", 0.5, 0.8333, 0.4321], ["Ga", 0.5, 0.3333, 0.4321], ["Ga", 0.6667, 0.6667, 0.4321], ["Ga", 0.8333, 1.0, 0.4321], ["Ga", 0.6667, 0.1667, 0.4321], ["Ga", 0.8333, 0.5, 0.4321], ["Ga", 0.0, 0.8333, 0.4321], ["Ga", 1.0, 0.3333, 0.4321], ["N", 0.0, 0.5, 0.4184], ["N", 0.1667, 0.8333, 0.4184], ["N", 0.0, 0.0, 0.4184], ["N", 0.1667, 0.3333, 0.4184], ["N", 0.3333, 0.6667, 0.4184], ["N", 0.3333, 0.1667, 0.4184], ["N", 0.5, 0.5, 0.4184], ["N", 0.6667, 0.8333, 0.4184], ["N", 0.5, 0.0, 0.4184], ["N", 0.6667, 0.3333, 0.4184], ["N", 0.8333, 0.6667, 0.4184], ["N", 0.8333, 0.1667, 0.4184], ["Ga", 0.0, 0.5, 0.3767], ["Ga", 0.1667, 0.8333, 0.3767], ["Ga", 0.0, 0.0, 0.3767], ["Ga", 0.1667, 0.3333, 0.3767], ["Ga", 0.3333, 0.6667, 0.3767], ["Ga", 0.3333, 0.1667, 0.3767], ["Ga", 0.5, 0.5, 0.3767], ["Ga", 0.6667, 0.8333, 0.3767], ["Ga", 0.5, 0.0, 0.3767], ["Ga", 0.6667, 0.3333, 0.3767], ["Ga", 0.8333, 0.6667, 0.3767], ["Ga", 0.8333, 0.1667, 0.3767], ["N", 0.1667, 0.6667, 0.3631], ["N", 0.3333, 1.0, 0.3631], ["N", 0.1667, 0.1667, 0.3631], ["N", 0.3333, 0.5, 0.3631], ["N", 0.5, 0.8333, 0.3631], ["N", 0.5, 0.3333, 0.3631], ["N", 0.6667, 0.6667, 0.3631], ["N", 0.8333, 1.0, 0.3631], ["N", 0.6667, 0.1667, 0.3631], ["N", 0.8333, 0.5, 0.3631], ["N", 0.0, 0.8333, 0.3631], ["N", 1.0, 0.3333, 0.3631], ["H", 0.3333, 1.0, 0.3413], ["H", 0.1667, 0.1667, 0.3413], ["H", 0.3333, 0.5, 0.3413], ["H", 0.5, 0.8333, 0.3413], ["H", 0.6667, 0.6667, 0.3413], ["H", 0.6667, 0.1667, 0.3413], ["H", 0.8333, 0.5, 0.3413], ["H", 0.0, 0.8333, 0.3413], ["H", 1.0, 0.3333, 0.3413], ["Ga", 0.0044, 0.4986, 0.0008], ["Ga", 0.1701, 0.8252, 0.0011], ["Ga", 0.0078, 0.9953, 0.9969], ["Ga", 0.1719, 0.3224, 0.9975], ["Ga", 0.3376, 0.6583, 0.0001], ["Ga", 0.3323, 0.156, 0.9995], ["Ga", 0.4947, 0.4835, 0.0011], ["Ga", 0.6686, 0.8343, 0.0006], ["Ga", 0.4985, 0.9936, 0.0005], ["Ga", 0.6643, 0.3275, 0.001], ["Ga", 0.8311, 0.6642, 1.0], ["Ga", 0.8367, 0.162, 0.0044], ["N", 0.1719, 0.6621, 0.0149], ["N", 0.3335, 0.9936, 0.0142], ["N", 0.1686, 0.1579, 0.0137], ["N", 0.3304, 0.4895, 0.0143], ["N", 0.5008, 0.8286, 0.0144], ["N", 0.4968, 0.3202, 0.0156], ["N", 0.6633, 0.6606, 0.0125], ["N", 0.843, 0.9984, 0.0137], ["N", 0.6695, 0.1617, 0.0135], ["N", 0.8337, 0.4974, 0.0125], ["N", 0.0006, 0.8265, 0.0131], ["N", 0.0045, 0.329, 0.012], ["Ga", 0.1683, 0.6669, 0.0558], ["Ga", 0.3333, 0.9999, 0.0556], ["Ga", 0.1671, 0.1656, 0.0549], ["Ga", 0.3324, 0.4984, 0.0554], ["Ga", 0.4995, 0.8322, 0.0556], ["Ga", 0.4987, 0.3314, 0.0561], ["Ga", 0.666, 0.6656, 0.0551], ["Ga", 0.8355, 0.999, 0.0557], ["Ga", 0.6662, 0.166, 0.0559], ["Ga", 0.8335, 0.5002, 0.0551], ["Ga", 0.0004, 0.8332, 0.055], ["Ga", 0.0025, 0.3339, 0.0553], ["N", 0.0, 0.5, 0.069], ["N", 0.1667, 0.8333, 0.069], ["N", 0.0, 0.0, 0.069], ["N", 0.1667, 0.3333, 0.069], ["N", 0.3333, 0.6667, 0.069], ["N", 0.3333, 0.1667, 0.069], ["N", 0.5, 0.5, 0.069], ["N", 0.6667, 0.8333, 0.069], ["N", 0.5, 0.0, 0.069], ["N", 0.6667, 0.3333, 0.069], ["N", 0.8333, 0.6667, 0.069], ["N", 0.8333, 0.1667, 0.069], ["Ga", 0.0, 0.5, 0.1107], ["Ga", 0.1667, 0.8333, 0.1107], ["Ga", 0.0, 0.0, 0.1107], ["Ga", 0.1667, 0.3333, 0.1107], ["Ga", 0.3333, 0.6667, 0.1107], ["Ga", 0.3333, 0.1667, 0.1107], ["Ga", 0.5, 0.5, 0.1107], ["Ga", 0.6667, 0.8333, 0.1107], ["Ga", 0.5, 0.0, 0.1107], ["Ga", 0.6667, 0.3333, 0.1107], ["Ga", 0.8333, 0.6667, 0.1107], ["Ga", 0.8333, 0.1667, 0.1107], ["N", 0.1667, 0.6667, 0.1244], ["N", 0.3333, 1.0, 0.1244], ["N", 0.1667, 0.1667, 0.1244], ["N", 0.3333, 0.5, 0.1244], ["N", 0.5, 0.8333, 0.1244], ["N", 0.5, 0.3333, 0.1244], ["N", 0.6667, 0.6667, 0.1244], ["N", 0.8333, 1.0, 0.1244], ["N", 0.6667, 0.1667, 0.1244], ["N", 0.8333, 0.5, 0.1244], ["N", 0.0, 0.8333, 0.1244], ["N", 1.0, 0.3333, 0.1244], ["Ga", 0.1667, 0.6667, 0.1661], ["Ga", 0.3333, 1.0, 0.1661], ["Ga", 0.1667, 0.1667, 0.1661], ["Ga", 0.3333, 0.5, 0.1661], ["Ga", 0.5, 0.8333, 0.1661], ["Ga", 0.5, 0.3333, 0.1661], ["Ga", 0.6667, 0.6667, 0.1661], ["Ga", 0.8333, 1.0, 0.1661], ["Ga", 0.6667, 0.1667, 0.1661], ["Ga", 0.8333, 0.5, 0.1661], ["Ga", 0.0, 0.8333, 0.1661], ["Ga", 1.0, 0.3333, 0.1661], ["N", 0.0, 0.5, 0.1798], ["N", 0.1667, 0.8333, 0.1798], ["N", 0.0, 0.0, 0.1798], ["N", 0.1667, 0.3333, 0.1798], ["N", 0.3333, 0.6667, 0.1798], ["N", 0.3333, 0.1667, 0.1798], ["N", 0.5, 0.5, 0.1798], ["N", 0.6667, 0.8333, 0.1798], ["N", 0.5, 0.0, 0.1798], ["N", 0.6667, 0.3333, 0.1798], ["N", 0.8333, 0.6667, 0.1798], ["N", 0.8333, 0.1667, 0.1798], ["Ga", 0.0, 0.5, 0.2215], ["Ga", 0.1667, 0.8333, 0.2215], ["Ga", 0.0, 0.0, 0.2215], ["Ga", 0.1667, 0.3333, 0.2215], ["Ga", 0.3333, 0.6667, 0.2215], ["Ga", 0.3333, 0.1667, 0.2215], ["Ga", 0.5, 0.5, 0.2215], ["Ga", 0.6667, 0.8333, 0.2215], ["Ga", 0.5, 0.0, 0.2215], ["Ga", 0.6667, 0.3333, 0.2215], ["Ga", 0.8333, 0.6667, 0.2215], ["Ga", 0.8333, 0.1667, 0.2215], ["N", 0.1667, 0.6667, 0.2351], ["N", 0.3333, 1.0, 0.2351], ["N", 0.1667, 0.1667, 0.2351], ["N", 0.3333, 0.5, 0.2351], ["N", 0.5, 0.8333, 0.2351], ["N", 0.5, 0.3333, 0.2351], ["N", 0.6667, 0.6667, 0.2351], ["N", 0.8333, 1.0, 0.2351], ["N", 0.6667, 0.1667, 0.2351], ["N", 0.8333, 0.5, 0.2351], ["N", 0.0, 0.8333, 0.2351], ["N", 1.0, 0.3333, 0.2351], ["H", 0.3333, 1.0, 0.2569], ["H", 0.1667, 0.1667, 0.2569], ["H", 0.3333, 0.5, 0.2569], ["H", 0.5, 0.8333, 0.2569], ["H", 0.6667, 0.6667, 0.2569], ["H", 0.6667, 0.1667, 0.2569], ["H", 0.8333, 0.5, 0.2569], ["H", 0.0, 0.8333, 0.2569], ["H", 1.0, 0.3333, 0.2569], ["N", 0.143, 0.7443, 0.8612], ["O", 0.5145, 0.2596, 0.7565], ["O", 0.758, 0.3047, 0.9062], ["O", 0.7908, 0.8459, 0.7232], ["O", 0.943, 0.3334, 0.8531], ["N", 0.2966, 0.6156, 0.7224], ["Si", 0.5061, 0.3354, 0.6539], ["N", 0.0495, 0.9826, 0.9569], ["N", 0.3265, 0.4708, 0.9145], ["O", 0.4721, 0.4606, 0.6386], ["Si", 0.1385, 0.1172, 0.8703], ["O", 0.5209, 0.4824, 0.7804], ["O", 0.5214, 0.9424, 0.8638], ["N", 0.3694, 0.1877, 0.6386], ["Si", 0.1619, 0.697, 0.8295], ["Si", 0.1679, 0.6167, 0.7406], ["Si", 0.3942, 0.1908, 0.7813], ["N", 0.9933, 0.8497, 0.7581], ["Si", 0.732, 0.7785, 0.941], ["N", 0.8982, 0.3233, 0.6306], ["O", 0.6245, 0.3194, 0.9635], ["O", 0.5147, 0.3088, 0.915], ["Hf", 0.6269, 0.4094, 0.7277], ["O", 0.8639, 0.6776, 0.6381], ["N", 0.1639, 0.181, 0.9062], ["Si", 0.3773, 0.5521, 0.8818], ["O", 0.0826, 0.5009, 0.7651], ["Si", 0.9413, 0.7061, 0.7782], ["N", 0.3295, 0.9023, 0.9087], ["O", 0.5536, 0.7751, 0.7602], ["O", 0.6664, 0.7208, 0.8056], ["O", 0.0197, 0.3284, 0.9152], ["Si", 0.639, 0.333, 0.8932], ["O", 0.4468, 0.2565, 0.8127], ["O", 0.0425, 0.603, 0.7199], ["O", 0.0309, 0.9523, 0.8708], ["O", 0.7105, 0.4941, 0.8842], ["Si", 0.3728, 0.5287, 0.7095], ["O", 0.1521, 0.6335, 0.9143], ["N", 0.6965, 0.8825, 0.9619], ["O", 0.1531, 0.2579, 0.9602], ["Si", 0.1781, 0.6356, 0.9479], ["Si", 0.8833, 0.1656, 0.8576], ["O", 0.3039, 0.5086, 0.7787], ["O", 0.574, 0.8993, 0.8077], ["Si", 0.0225, 0.8243, 0.9455], ["O", 0.7521, 0.0923, 0.836], ["O", 0.5385, 0.6559, 0.706], ["Hf", 0.0356, 0.2458, 0.6689], ["O", 0.3299, 0.0219, 0.6816], ["Si", 0.1527, 0.4685, 0.7928], ["O", 0.58, 0.65, 0.9331], ["N", 0.51, 0.3198, 0.69], ["O", 0.0323, 0.5266, 0.9628], ["N", 0.7377, 0.5955, 0.6944], ["Si", 0.3675, 0.4168, 0.7679], ["Si", 0.6476, 0.8362, 0.7883], ["O", 0.2855, 0.2506, 0.7739], ["O", 0.5278, 0.8713, 0.6895], ["O", 0.8465, 0.7247, 0.9585], ["N", 0.2646, 0.0148, 0.7805], ["Si", 0.1664, 0.3421, 0.9022], ["Si", 0.3242, 0.0175, 0.6467], ["Si", 0.5835, 0.002, 0.8331], ["Si", 0.6699, 0.5777, 0.8615], ["Si", 0.8493, 0.23, 0.914], ["Hf", 0.5302, 0.0446, 0.6878], ["O", 0.6842, 0.9419, 0.631], ["O", 0.5204, 0.5673, 0.868], ["Hf", 0.2919, 0.1845, 0.6964], ["O", 0.1819, 0.3467, 0.6338], ["N", 0.3239, 0.6258, 0.9598], ["N", 0.044, 0.18, 0.8532], ["O", 0.7016, 0.2128, 0.6753], ["O", 0.5578, 0.242, 0.8656], ["Si", 0.6351, 0.982, 0.9456], ["N", 0.1541, 0.5422, 0.824], ["O", 0.1081, 0.1328, 0.6837], ["N", 0.2219, 0.4233, 0.8685], ["N", 0.4467, 0.4287, 0.9629], ["N", 0.6769, 0.3976, 0.6409], ["Si", 0.8903, 0.9253, 0.7504], ["Si", 0.6633, 0.5753, 0.798], ["Si", 0.3277, 0.4729, 0.6488], ["O", 0.7774, 0.1412, 0.944], ["O", 0.3093, 0.8162, 0.8122], ["O", 0.8435, 0.0882, 0.6757], ["Si", 0.1705, 0.1408, 0.9422], ["O", 0.7872, 0.384, 0.7235], ["Si", 0.1573, 0.7634, 0.8954], ["O", 0.0345, 0.0777, 0.7485], ["O", 0.8244, 0.8487, 0.9129], ["N", 0.3331, 0.1343, 0.9537], ["O", 0.1789, 0.8967, 0.6349], ["Si", 0.437, 0.1707, 0.8417], ["O", 0.2453, 0.0696, 0.7291], ["O", 0.39, 0.4237, 0.733], ["O", 0.8196, 0.1151, 0.8896], ["O", 0.7521, 0.8152, 0.6684], ["O", 0.3573, 0.6216, 0.6371], ["N", 0.0713, 0.7292, 0.7991], ["Si", 0.1428, 0.0166, 0.756], ["O", 0.5014, 0.0155, 0.7287], ["Si", 0.7861, 0.3322, 0.6532], ["N", 0.7794, 0.5814, 0.7737], ["Si", 0.4151, 0.5454, 0.9439], ["O", 0.4598, 0.9992, 0.6392], ["Si", 0.344, 0.9648, 0.9435], ["O", 0.4893, 0.0726, 0.8251], ["N", 0.4931, 0.9877, 0.9602], ["Si", 0.8059, 0.9651, 0.6533], ["Si", 0.0999, 0.3706, 0.8413], ["O", 0.8052, 0.7313, 0.8646], ["N", 0.2944, 0.4176, 0.6824], ["O", 0.2583, 0.7788, 0.755], ["O", 0.9996, 0.3624, 0.6969], ["Hf", 0.4645, 0.8198, 0.7297], ["Si", 0.9314, 0.454, 0.706], ["O", 0.2862, 0.1352, 0.8561], ["Si", 0.4538, 0.8667, 0.893], ["N", 0.1788, 0.8143, 0.9588], ["Si", 0.2368, 0.8495, 0.786], ["O", 0.3953, 0.7055, 0.8848], ["O", 0.6673, 0.5181, 0.8297], ["Si", 0.488, 0.3085, 0.9486], ["O", 0.9566, 0.0334, 0.6356], ["N", 0.0221, 0.7853, 0.9106], ["O", 0.8028, 0.9436, 0.7758], ["O", 0.8854, 0.4875, 0.6726], ["Si", 0.918, 0.8237, 0.8887], ["O", 0.5835, 0.9163, 0.9146], ["Si", 0.707, 0.7309, 0.6981], ["Si", 0.7909, 0.5674, 0.6629], ["O", 0.0923, 0.315, 0.8066]]}, "structure_after_r2scan": {"lattice_angstrom": [[9.567, 5.524, 0.0], [-9.567, 5.524, 0.0], [0.0, 0.0, 46.904]], "sites_fractional": [["Ga", 0.9886, 0.4806, 0.6001], ["Ga", 0.1653, 0.8387, 0.5978], ["Ga", 0.9947, 0.0013, 0.5982], ["Ga", 0.166, 0.334, 0.5938], ["Ga", 0.335, 0.6679, 0.5978], ["Ga", 0.3364, 0.1752, 0.5977], ["Ga", 0.5013, 0.507, 0.5966], ["Ga", 0.671, 0.8553, 0.5978], ["Ga", 0.4986, 0.0038, 0.6003], ["Ga", 0.6674, 0.347, 0.5985], ["Ga", 0.8383, 0.6744, 0.5998], ["Ga", 0.8344, 0.1779, 0.6007], ["N", 0.1605, 0.6624, 0.5879], ["N", 0.3355, 0.0057, 0.584], ["N", 0.1665, 0.1656, 0.5845], ["N", 0.3358, 0.5024, 0.5827], ["N", 0.4968, 0.8388, 0.5847], ["N", 0.5028, 0.3426, 0.5838], ["N", 0.6694, 0.6784, 0.5873], ["N", 0.8379, 0.014, 0.5825], ["N", 0.664, 0.1742, 0.5869], ["N", 0.836, 0.5065, 0.5851], ["N", 0.9986, 0.8366, 0.5843], ["N", 0.002, 0.3323, 0.5816], ["Ga", 0.1649, 0.6652, 0.5442], ["Ga", 0.3344, 0.0008, 0.543], ["Ga", 0.1661, 0.1653, 0.5428], ["Ga", 0.3339, 0.5005, 0.5418], ["Ga", 0.4996, 0.8347, 0.5431], ["Ga", 0.5005, 0.334, 0.5424], ["Ga", 0.6679, 0.6692, 0.5437], ["Ga", 0.8348, 0.0029, 0.5424], ["Ga", 0.6665, 0.1671, 0.5441], ["Ga", 0.8343, 0.5011, 0.5433], ["Ga", 0.9996, 0.8339, 0.543], ["Ga", 0.9992, 0.3326, 0.5416], ["N", 0.0, 0.5, 0.5292], ["N", 0.1667, 0.8333, 0.5292], ["N", 0.0, 0.0, 0.5292], ["N", 0.1667, 0.3333, 0.5292], ["N", 0.3333, 0.6667, 0.5292], ["N", 0.3333, 0.1667, 0.5292], ["N", 0.5, 0.5, 0.5292], ["N", 0.6667, 0.8333, 0.5292], ["N", 0.5, 0.0, 0.5292], ["N", 0.6667, 0.3333, 0.5292], ["N", 0.8333, 0.6667, 0.5292], ["N", 0.8333, 0.1667, 0.5292], ["Ga", 0.0, 0.5, 0.4874], ["Ga", 0.1667, 0.8333, 0.4874], ["Ga", 0.0, 0.0, 0.4874], ["Ga", 0.1667, 0.3333, 0.4874], ["Ga", 0.3333, 0.6667, 0.4874], ["Ga", 0.3333, 0.1667, 0.4874], ["Ga", 0.5, 0.5, 0.4874], ["Ga", 0.6667, 0.8333, 0.4874], ["Ga", 0.5, 0.0, 0.4874], ["Ga", 0.6667, 0.3333, 0.4874], ["Ga", 0.8333, 0.6667, 0.4874], ["Ga", 0.8333, 0.1667, 0.4874], ["N", 0.1667, 0.6667, 0.4738], ["N", 0.3333, 1.0, 0.4738], ["N", 0.1667, 0.1667, 0.4738], ["N", 0.3333, 0.5, 0.4738], ["N", 0.5, 0.8333, 0.4738], ["N", 0.5, 0.3333, 0.4738], ["N", 0.6667, 0.6667, 0.4738], ["N", 0.8333, 1.0, 0.4738], ["N", 0.6667, 0.1667, 0.4738], ["N", 0.8333, 0.5, 0.4738], ["N", 0.0, 0.8333, 0.4738], ["N", 1.0, 0.3333, 0.4738], ["Ga", 0.1667, 0.6667, 0.4321], ["Ga", 0.3333, 1.0, 0.4321], ["Ga", 0.1667, 0.1667, 0.4321], ["Ga", 0.3333, 0.5, 0.4321], ["Ga", 0.5, 0.8333, 0.4321], ["Ga", 0.5, 0.3333, 0.4321], ["Ga", 0.6667, 0.6667, 0.4321], ["Ga", 0.8333, 1.0, 0.4321], ["Ga", 0.6667, 0.1667, 0.4321], ["Ga", 0.8333, 0.5, 0.4321], ["Ga", 0.0, 0.8333, 0.4321], ["Ga", 1.0, 0.3333, 0.4321], ["N", 0.0, 0.5, 0.4184], ["N", 0.1667, 0.8333, 0.4184], ["N", 0.0, 0.0, 0.4184], ["N", 0.1667, 0.3333, 0.4184], ["N", 0.3333, 0.6667, 0.4184], ["N", 0.3333, 0.1667, 0.4184], ["N", 0.5, 0.5, 0.4184], ["N", 0.6667, 0.8333, 0.4184], ["N", 0.5, 0.0, 0.4184], ["N", 0.6667, 0.3333, 0.4184], ["N", 0.8333, 0.6667, 0.4184], ["N", 0.8333, 0.1667, 0.4184], ["Ga", 0.0, 0.5, 0.3767], ["Ga", 0.1667, 0.8333, 0.3767], ["Ga", 0.0, 0.0, 0.3767], ["Ga", 0.1667, 0.3333, 0.3767], ["Ga", 0.3333, 0.6667, 0.3767], ["Ga", 0.3333, 0.1667, 0.3767], ["Ga", 0.5, 0.5, 0.3767], ["Ga", 0.6667, 0.8333, 0.3767], ["Ga", 0.5, 0.0, 0.3767], ["Ga", 0.6667, 0.3333, 0.3767], ["Ga", 0.8333, 0.6667, 0.3767], ["Ga", 0.8333, 0.1667, 0.3767], ["N", 0.1667, 0.6667, 0.3631], ["N", 0.3333, 1.0, 0.3631], ["N", 0.1667, 0.1667, 0.3631], ["N", 0.3333, 0.5, 0.3631], ["N", 0.5, 0.8333, 0.3631], ["N", 0.5, 0.3333, 0.3631], ["N", 0.6667, 0.6667, 0.3631], ["N", 0.8333, 1.0, 0.3631], ["N", 0.6667, 0.1667, 0.3631], ["N", 0.8333, 0.5, 0.3631], ["N", 0.0, 0.8333, 0.3631], ["N", 1.0, 0.3333, 0.3631], ["H", 0.3333, 1.0, 0.3413], ["H", 0.1667, 0.1667, 0.3413], ["H", 0.3333, 0.5, 0.3413], ["H", 0.5, 0.8333, 0.3413], ["H", 0.6667, 0.6667, 0.3413], ["H", 0.6667, 0.1667, 0.3413], ["H", 0.8333, 0.5, 0.3413], ["H", 0.0, 0.8333, 0.3413], ["H", 1.0, 0.3333, 0.3413], ["Ga", 0.0021, 0.5003, 0.0009], ["Ga", 0.1672, 0.8269, 0.0009], ["Ga", 0.0062, 0.9976, 0.9969], ["Ga", 0.1699, 0.3243, 0.9976], ["Ga", 0.3345, 0.6601, 0.0001], ["Ga", 0.3304, 0.1581, 0.9989], ["Ga", 0.492, 0.4854, 0.0006], ["Ga", 0.6664, 0.837, 0.0003], ["Ga", 0.4958, 0.9952, 0.0003], ["Ga", 0.662, 0.3293, 0.0005], ["Ga", 0.8286, 0.6664, 0.9998], ["Ga", 0.8353, 0.1635, 0.0035], ["N", 0.1697, 0.6644, 0.015], ["N", 0.3311, 0.9955, 0.0141], ["N", 0.1674, 0.1598, 0.0137], ["N", 0.3287, 0.4917, 0.0144], ["N", 0.4989, 0.8307, 0.0144], ["N", 0.4949, 0.3226, 0.0154], ["N", 0.6612, 0.6631, 0.0124], ["N", 0.8414, 0.0001, 0.0137], ["N", 0.6682, 0.1636, 0.0133], ["N", 0.8313, 0.4991, 0.0125], ["N", 0.9985, 0.8283, 0.0131], ["N", 0.0029, 0.3308, 0.0122], ["Ga", 0.1681, 0.6672, 0.0558], ["Ga", 0.333, 0.0002, 0.0554], ["Ga", 0.1671, 0.1658, 0.0548], ["Ga", 0.3322, 0.4987, 0.0552], ["Ga", 0.4993, 0.8326, 0.0554], ["Ga", 0.4983, 0.3316, 0.0559], ["Ga", 0.6655, 0.6659, 0.0548], ["Ga", 0.8354, 0.9995, 0.0555], ["Ga", 0.6661, 0.1662, 0.0555], ["Ga", 0.833, 0.5004, 0.0549], ["Ga", 0.0001, 0.8333, 0.0549], ["Ga", 0.0021, 0.3338, 0.0551], ["N", 0.0, 0.5, 0.069], ["N", 0.1667, 0.8333, 0.069], ["N", 0.0, 0.0, 0.069], ["N", 0.1667, 0.3333, 0.069], ["N", 0.3333, 0.6667, 0.069], ["N", 0.3333, 0.1667, 0.069], ["N", 0.5, 0.5, 0.069], ["N", 0.6667, 0.8333, 0.069], ["N", 0.5, 0.0, 0.069], ["N", 0.6667, 0.3333, 0.069], ["N", 0.8333, 0.6667, 0.069], ["N", 0.8333, 0.1667, 0.069], ["Ga", 0.0, 0.5, 0.1107], ["Ga", 0.1667, 0.8333, 0.1107], ["Ga", 0.0, 0.0, 0.1107], ["Ga", 0.1667, 0.3333, 0.1107], ["Ga", 0.3333, 0.6667, 0.1107], ["Ga", 0.3333, 0.1667, 0.1107], ["Ga", 0.5, 0.5, 0.1107], ["Ga", 0.6667, 0.8333, 0.1107], ["Ga", 0.5, 0.0, 0.1107], ["Ga", 0.6667, 0.3333, 0.1107], ["Ga", 0.8333, 0.6667, 0.1107], ["Ga", 0.8333, 0.1667, 0.1107], ["N", 0.1667, 0.6667, 0.1244], ["N", 0.3333, 1.0, 0.1244], ["N", 0.1667, 0.1667, 0.1244], ["N", 0.3333, 0.5, 0.1244], ["N", 0.5, 0.8333, 0.1244], ["N", 0.5, 0.3333, 0.1244], ["N", 0.6667, 0.6667, 0.1244], ["N", 0.8333, 1.0, 0.1244], ["N", 0.6667, 0.1667, 0.1244], ["N", 0.8333, 0.5, 0.1244], ["N", 0.0, 0.8333, 0.1244], ["N", 1.0, 0.3333, 0.1244], ["Ga", 0.1667, 0.6667, 0.1661], ["Ga", 0.3333, 1.0, 0.1661], ["Ga", 0.1667, 0.1667, 0.1661], ["Ga", 0.3333, 0.5, 0.1661], ["Ga", 0.5, 0.8333, 0.1661], ["Ga", 0.5, 0.3333, 0.1661], ["Ga", 0.6667, 0.6667, 0.1661], ["Ga", 0.8333, 1.0, 0.1661], ["Ga", 0.6667, 0.1667, 0.1661], ["Ga", 0.8333, 0.5, 0.1661], ["Ga", 0.0, 0.8333, 0.1661], ["Ga", 1.0, 0.3333, 0.1661], ["N", 0.0, 0.5, 0.1798], ["N", 0.1667, 0.8333, 0.1798], ["N", 0.0, 0.0, 0.1798], ["N", 0.1667, 0.3333, 0.1798], ["N", 0.3333, 0.6667, 0.1798], ["N", 0.3333, 0.1667, 0.1798], ["N", 0.5, 0.5, 0.1798], ["N", 0.6667, 0.8333, 0.1798], ["N", 0.5, 0.0, 0.1798], ["N", 0.6667, 0.3333, 0.1798], ["N", 0.8333, 0.6667, 0.1798], ["N", 0.8333, 0.1667, 0.1798], ["Ga", 0.0, 0.5, 0.2215], ["Ga", 0.1667, 0.8333, 0.2215], ["Ga", 0.0, 0.0, 0.2215], ["Ga", 0.1667, 0.3333, 0.2215], ["Ga", 0.3333, 0.6667, 0.2215], ["Ga", 0.3333, 0.1667, 0.2215], ["Ga", 0.5, 0.5, 0.2215], ["Ga", 0.6667, 0.8333, 0.2215], ["Ga", 0.5, 0.0, 0.2215], ["Ga", 0.6667, 0.3333, 0.2215], ["Ga", 0.8333, 0.6667, 0.2215], ["Ga", 0.8333, 0.1667, 0.2215], ["N", 0.1667, 0.6667, 0.2351], ["N", 0.3333, 1.0, 0.2351], ["N", 0.1667, 0.1667, 0.2351], ["N", 0.3333, 0.5, 0.2351], ["N", 0.5, 0.8333, 0.2351], ["N", 0.5, 0.3333, 0.2351], ["N", 0.6667, 0.6667, 0.2351], ["N", 0.8333, 1.0, 0.2351], ["N", 0.6667, 0.1667, 0.2351], ["N", 0.8333, 0.5, 0.2351], ["N", 0.0, 0.8333, 0.2351], ["N", 1.0, 0.3333, 0.2351], ["H", 0.3333, 1.0, 0.2569], ["H", 0.1667, 0.1667, 0.2569], ["H", 0.3333, 0.5, 0.2569], ["H", 0.5, 0.8333, 0.2569], ["H", 0.6667, 0.6667, 0.2569], ["H", 0.6667, 0.1667, 0.2569], ["H", 0.8333, 0.5, 0.2569], ["H", 0.0, 0.8333, 0.2569], ["H", 1.0, 0.3333, 0.2569], ["N", 0.1248, 0.7455, 0.8619], ["O", 0.4883, 0.2544, 0.755], ["O", 0.7508, 0.3114, 0.9053], ["O", 0.7728, 0.8499, 0.7248], ["O", 0.9342, 0.3392, 0.8536], ["N", 0.2827, 0.6324, 0.7234], ["Si", 0.4964, 0.3366, 0.6553], ["N", 0.0443, 0.9864, 0.9568], ["N", 0.3198, 0.4797, 0.9141], ["O", 0.4651, 0.4633, 0.6392], ["Si", 0.1292, 0.1217, 0.8699], ["O", 0.5152, 0.4894, 0.7723], ["O", 0.5128, 0.9626, 0.8652], ["N", 0.3675, 0.1897, 0.6383], ["Si", 0.1474, 0.6989, 0.8305], ["Si", 0.1544, 0.6278, 0.7424], ["Si", 0.3737, 0.1925, 0.7812], ["N", 0.9665, 0.847, 0.7608], ["Si", 0.7262, 0.7833, 0.9408], ["N", 0.9, 0.3352, 0.632], ["O", 0.6195, 0.3241, 0.9633], ["O", 0.5102, 0.3142, 0.9146], ["Hf", 0.6202, 0.4228, 0.7318], ["O", 0.854, 0.6777, 0.6391], ["N", 0.1588, 0.1869, 0.9062], ["Si", 0.3686, 0.5589, 0.881], ["O", 0.0771, 0.5074, 0.7663], ["Si", 0.9232, 0.7001, 0.7787], ["N", 0.3195, 0.9039, 0.909], ["O", 0.5349, 0.7899, 0.7615], ["O", 0.653, 0.7181, 0.8022], ["O", 0.0119, 0.331, 0.915], ["Si", 0.6321, 0.34, 0.892], ["O", 0.4366, 0.2652, 0.8118], ["O", 0.0231, 0.6113, 0.7231], ["O", 0.0251, 0.9563, 0.8716], ["O", 0.7021, 0.5003, 0.8825], ["Si", 0.3535, 0.5421, 0.7097], ["O", 0.1448, 0.636, 0.9145], ["N", 0.693, 0.8893, 0.9617], ["O", 0.1477, 0.2615, 0.9604], ["Si", 0.1721, 0.6392, 0.948], ["Si", 0.8736, 0.1709, 0.8573], ["O", 0.302, 0.518, 0.7813], ["O", 0.5598, 0.8912, 0.812], ["Si", 0.0153, 0.8279, 0.9454], ["O", 0.7422, 0.1021, 0.8355], ["O", 0.5236, 0.656, 0.7087], ["Hf", 0.05, 0.2809, 0.6709], ["O", 0.3238, 0.0244, 0.6819], ["Si", 0.1474, 0.4766, 0.7941], ["O", 0.5738, 0.6544, 0.9337], ["N", 0.4971, 0.3235, 0.6915], ["O", 0.0268, 0.53, 0.963], ["N", 0.7263, 0.6021, 0.6957], ["Si", 0.3488, 0.4202, 0.7662], ["Si", 0.6322, 0.8414, 0.7891], ["O", 0.27, 0.2565, 0.7738], ["O", 0.524, 0.8818, 0.6914], ["O", 0.84, 0.7295, 0.9588], ["N", 0.2416, 0.0184, 0.7825], ["Si", 0.1601, 0.347, 0.902], ["Si", 0.3206, 0.0206, 0.6471], ["Si", 0.5739, 0.0104, 0.8339], ["Si", 0.6601, 0.5835, 0.8599], ["Si", 0.8411, 0.2353, 0.9132], ["Hf", 0.5279, 0.0553, 0.6879], ["O", 0.6998, 0.9662, 0.6304], ["O", 0.5131, 0.5756, 0.8676], ["Hf", 0.2875, 0.1781, 0.7008], ["O", 0.1814, 0.3597, 0.6332], ["N", 0.3176, 0.6291, 0.96], ["N", 0.0324, 0.1828, 0.8535], ["O", 0.7067, 0.2175, 0.6762], ["O", 0.549, 0.2502, 0.8644], ["Si", 0.6282, 0.9855, 0.945], ["N", 0.1463, 0.5481, 0.8252], ["O", 0.1273, 0.1653, 0.6835], ["N", 0.215, 0.4267, 0.8682], ["N", 0.44, 0.431, 0.9625], ["N", 0.67, 0.3999, 0.6424], ["Si", 0.8714, 0.9291, 0.7519], ["Si", 0.6458, 0.5712, 0.7954], ["Si", 0.3281, 0.4897, 0.6478], ["O", 0.7686, 0.1458, 0.9432], ["O", 0.2931, 0.8233, 0.8136], ["O", 0.868, 0.1047, 0.6731], ["Si", 0.1643, 0.1454, 0.9419], ["O", 0.7716, 0.3868, 0.7253], ["Si", 0.147, 0.7647, 0.8957], ["O", 0.0192, 0.0779, 0.7492], ["O", 0.8157, 0.8495, 0.9124], ["N", 0.3285, 0.1379, 0.9538], ["O", 0.1793, 0.8952, 0.6348], ["Si", 0.4279, 0.178, 0.8406], ["O", 0.2132, 0.0375, 0.7294], ["O", 0.342, 0.4156, 0.7313], ["O", 0.808, 0.1186, 0.8891], ["O", 0.732, 0.8213, 0.67], ["O", 0.369, 0.6388, 0.6346], ["N", 0.0525, 0.7277, 0.8002], ["Si", 0.1189, 0.008, 0.7571], ["O", 0.49, 0.0307, 0.7285], ["Si", 0.7849, 0.3405, 0.6546], ["N", 0.7642, 0.5694, 0.7726], ["Si", 0.4085, 0.5491, 0.9436], ["O", 0.4589, 0.0049, 0.6398], ["Si", 0.3369, 0.9679, 0.9435], ["O", 0.4817, 0.081, 0.8239], ["N", 0.486, 0.9892, 0.9601], ["Si", 0.8144, 0.9697, 0.6533], ["Si", 0.0903, 0.3746, 0.8417], ["O", 0.7973, 0.7367, 0.8633], ["N", 0.277, 0.4517, 0.6808], ["O", 0.2412, 0.7895, 0.7566], ["O", 0.9912, 0.3735, 0.7004], ["Hf", 0.4496, 0.8351, 0.7309], ["Si", 0.918, 0.4613, 0.7086], ["O", 0.2771, 0.14, 0.8554], ["Si", 0.4449, 0.8724, 0.8928], ["N", 0.1724, 0.8171, 0.9589], ["Si", 0.2173, 0.8542, 0.7879], ["O", 0.3875, 0.7135, 0.8828], ["O", 0.6477, 0.5202, 0.8278], ["Si", 0.483, 0.3121, 0.9482], ["O", 0.9496, 0.9891, 0.6356], ["N", 0.0112, 0.7848, 0.9109], ["O", 0.786, 0.9545, 0.7769], ["O", 0.8762, 0.494, 0.6748], ["Si", 0.9098, 0.8245, 0.8882], ["O", 0.5734, 0.9151, 0.9145], ["Si", 0.6908, 0.7351, 0.6994], ["Si", 0.7795, 0.5716, 0.6644], ["O", 0.0834, 0.3214, 0.807]]}, "definitions": "The barrier for holes is the channel's valence edge less the insulator's, and that for electrons is the insulator's conduction edge less the channel's. By our own rule, the glass's valence edge passes over one filled level for every 20 anions, which in oxides usually puts it 0.2 to 0.7 eV under the highest, and with nitrogen can put it further. Its conduction edge passes over up to as many empty levels that are spread over fewer than ten atoms.", "run_times": ["r²SCAN and HSE06 on the channel's crystal (4 atoms): 11 s on 16 vCPUs (Intel Xeon).", "melt, quench and vibrations of the glass with PET-MAD, 6 runs (115 atoms): 2,999 to 3,177 s each on 4 vCPUs (AMD EPYC).", "r²SCAN relaxation of the glass in the DFT code, 6 runs (115 atoms): 207 to 799 s each on 16 vCPUs (Intel Xeon).", "levels of the glass in the DFT code, once with HSE06 and twice with dielectric-dependent PBE0, 6 runs (115 atoms): 169 to 432 s each on 16 vCPUs (AMD EPYC, Intel Xeon).", "melt and quench of the insulator on the channel with PET-MAD, 10 runs (302 atoms): 1,277 to 2,141 s each on 16 vCPUs (AMD EPYC).", "r²SCAN relaxation of the stack in the DFT code, 10 runs (392 atoms): 553 to 1,207 s each on 16 vCPUs (Intel Xeon)."]}